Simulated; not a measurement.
{"formula": "GaF3", "space_group": "R-3c", "property": "an insulator's quasiparticle gap, as photoemission measures it", "method": {"name": "a repeat of G₀W₀, starting from the crystal as relaxed in r²SCAN", "program": "VASP 6.6.1", "settings": {"start": "r²SCAN"}, "as_run": ["G₀W₀ was repeated only on a coarser k-mesh and with the smaller bases, with no estimate of the repeat's own error. The corrections for finer meshes and for the largest basis are our DFT code's in both results, and are unchecked."], "by_quantity": ["band gap, least direct gap: G₀W₀ from r²SCAN"], "the_first_calculation_in_general": "One step of many-body perturbation theory corrects a starting functional's band edges for screened exchange and correlation. Excitons, phonons and spin–orbit coupling, which usually lower absorption edges, are left out. Started from r²SCAN it averaged 0.1 eV above 24 simple solids' measured gaps, and started from HSE06 0.3, scattering by 0.2. From r²SCAN, shallow filled d levels left gaps too narrow, by 1.4 eV in CuCl and 0.5 in ZnO, probably partly because our basis is incomplete. Our DFT code calculates the quasiparticle levels. Our own scripts extrapolate them in plane waves and k-points, interpolate the corrections onto the crystal's denser bands, and for heavy atoms may estimate spin–orbit coupling from its effect in r²SCAN."}, "caution": "Some of these results are doubtful; see the notes after them.", "values": {"band_gap_by_G₀W₀_from_r²SCAN_in_eV": 10.17, "least_direct_gap_by_G₀W₀_from_r²SCAN_in_eV": 10.21, "excess_of_the_least_direct_gap_over_the_band_gap_by_G₀W₀_from_r²SCAN_in_eV": 0.04}, "structure": {"cell": {"a": 4.937, "c": 13.103}, "sites": [["Ga", "6b", 0, 0, 0], ["F", "18e", 0.3807, 0, 0.25]], "relaxed_in": "r²SCAN", "starting_structure": "a measured one from the Crystallography Open Database"}, "notes_on_the_results": {"notes": ["VASP repeated G₀W₀ from r²SCAN on the ground state's structure, with its own PAW files, on 27 k-points. A band edge lies off that mesh, so the two codes are taken to differ there as they do on it. VASP also repeated the runs that extrapolate the basis, up to a cutoff of 260 eV in the screening, on a coarse mesh. The corrections for finer meshes and higher cutoffs are our DFT code's.", "Band gap by G₀W₀: 10.17 eV with VASP's runs in place of those of our DFT code, against 10.19 from our DFT code alone. The least direct gap is 10.21 eV, against 10.23.", "G₀W₀ was repeated only on a coarser k-mesh and with the smaller bases, with no estimate of the repeat's own error. The corrections for finer meshes and for the largest basis are our DFT code's in both results, and are unchecked."]}, "run_times": {"this_calculation": ["VASP, G₀W₀@r²SCAN quasiparticle energies with their ground state, 4 runs (8 atoms): from 42 s (2×2×2 k-mesh, 256 bands, 100 eV screening cutoff) to 3.3 min (3×3×3 k-mesh, 256 bands, 100 eV screening cutoff) on 16 vCPUs (AMD EPYC), summing to 9.2 min."]}}